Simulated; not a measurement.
{"formula": "PrCrTeO6", "space_group": "P-31c", "property": "barrier to an ion's migration", "of": {"ion": "Pr", "charge": 3, "mechanism": "vacancy", "path": "the easiest that leads in all three directions"}, "method": {"name": "r²SCAN+U (U = 1 eV on Cr) in a supercell, on paths from nudged elastic bands in the learned potential PET-OMat", "program": "Our DFT code, with UPET 0.3.1 and ASE 3.30 for the paths", "known_error": ""}, "notes": ["The barrier is the least energy, above the lowest form of one isolated vacancy, at which the hops that were found join into one network in three directions. The energy to make the vacancy, its binding to other defects, and zero-point motion are left out.", "The potential's own figures and the size corrections come from structures that the learned potential PET-OMat relaxed and DFT didn't. The potential was trained on PBE, and has no notion of charge.", "Each energy has its own size correction, for the strain between the defect and its periodic copies, which the potential finds in a cell of 216 atoms. By a sum over point charges, the charge's interaction with its copies makes the barrier too high by about 5.7 eV divided by the static permittivity, which wasn't calculated.", "The search follows a limited number of forms and hops, and can miss a lower path.", "Fixed settings of the search for hops, unless a run says otherwise: BFGS relaxes the defect's forms to 0.015 eV/Å or for 150 steps, whichever comes first. Each hop is first relaxed halfway along, in up to 5 of the roomiest ways past the atoms in between. Only hops that may bear on a barrier, and a few more, get a band, by one of those ways. Another way gets one only if its middle lies below that band's top, so a lower way can be missed. A band starts with 5 to 9 images between its ends, and has springs of 1 eV/Å² and the improved tangent. FIRE moves it to 0.3 eV/Å or for 25 steps, and then, with its top image climbing and looser limits for the others, to 0.04 eV/Å or for 80 steps. A band that passes a resting place is split there. A top image that hasn't settled is then moved on its own, by BFGS. A hop is given up if its ends relax to other places, if over 0.12 eV/Å is left on its top image, or if an atom jumps over 2.2 Å between images. In a larger cell BFGS relaxes each form and saddle to 0.01 eV/Å or for 110 steps, with a saddle kept from moving along its unstable mode, or along its band if none is found. It counts as lost there if its fastest atom's distance to one of its 4 nearest neighbours changes by over 0.3 Å. Any band still running 120 minutes into the search is stopped, and so is any relaxation at 180 minutes.", "Fixed settings of the denser bands in PET-OMat: up to 12 hops that still have no saddle, and may decide the easiest path or the barrier that was asked for, get such bands from two starts, and keep the lower. Those have 7 to 35 images between their ends, whatever number the run has set, and springs of 5 eV/Å². FIRE moves them whole for up to 250 steps, and only then do their top images climb, by BFGS. They are given up 220 minutes into the search, and in this potential the search's other two limits on time are 180 minutes longer than usual.", "Fixed settings of DFT's correction of a hop: it takes up to 10 quasi-Newton steps, which start from the potential's force constants and move no atom over 0.2 Å. They end once the next is predicted to change the energy by under 0.02 eV, or 0.06 after the last that is allowed, and that change is added. A saddle whose first forces reach 0.15 eV/Å (rms) is also tested by a step off it, if any step is left.", "The values leave out spin–orbit coupling.", "The remaining notes are on the crystal's structure and ground state.", "Pr is calculated as trivalent, with its 4f electrons held in the core, so their moment and levels are left out. Its PAW file is pslibrary's, regenerated with an added f projector that was set by agreement with VASP.", "Pr's filled 4f level can really lie above the anions' bands, and narrow the gap greatly.", "In our tests on oxides, the gap in r²SCAN with a U missed measured ones by 0.5 eV on average, and was about as often too wide as too narrow.", "The ground state's values with spin–orbit coupling are our DFT code's without it, plus the changes that VASP finds in r²SCAN+U, since our DFT code can't add it with our PAW files that hold 4f electrons in the core.", "r²SCAN+U can choose the wrong magnetic order, or give one to a crystal that really has none."], "caution": "Some of these results are doubtful; see the notes after them.", "structure": {"cell": {"a": 5.167, "c": 10.298}, "sites": [["Pr", "2b", 0, 0, 0], ["Cr", "2c", "1/3", "2/3", 0.25], ["Te", "2d", "2/3", "1/3", 0.25], ["O", "12i", 0.0089, 0.3747, 0.6452]], "relaxed_in": "r²SCAN+U (U = 1 eV on Cr)", "starting_structure": "a calculated one from the Materials Project"}, "values": {"barrier_in_all_three_directions_eV": 5.16, "hops_calculated_in_DFT": [{"between": "two Pr sites", "length_Å": 5.15, "direction": "along c", "saddle_above_the_lowest_form_eV": 5.16}], "neighbours_of_the_moving_ion": {"at_the_limiting_saddle": "6 O at 2.32 Å and 3 Cr at 3.05 Å", "nearest_other_atom_there": "Te at 3.11 Å", "nearest_O_there_had_they_not_moved": "2.20 Å", "nearest_O_when_it_is_on_its_lattice_site": "6 at 2.43 Å"}, "size_correction_in_the_barrier_eV": 0.36, "by_the_learned_potential_alone": {"barrier_in_all_three_directions_eV": 3.96, "energies_along_the_limiting_hop_without_size_correction_eV": [0.0, 0.39, 1.35, 2.05, 3.07, 3.6, 2.9, 1.93, 1.21, 0.24, 0.13], "limiting_hop_bows_by_Å": 0.0}}, "ground_state": {"method": "r²SCAN+U", "program": "our DFT code", "energy_above_hull_meV_per_atom": 0, "magnetic_order_without_4f_moments": "antiferromagnetic"}, "notes_on_the_results": {"notes": ["The supercell has 72 atoms and repeats every 10.3 Å, with the crystal's lattice held. The vacancy is made by removing Pr³⁺, against a uniform background charge, so no polaron goes with it. A real vacancy may take a lower charge than that.", "The path also needs 1 other kind of hop, with a lower saddle, which this calculation left to the potential.", "The supercell's net moment is 0.0 μB with the vacancy at rest, and 0.0 at the saddle. Each was started from one pattern of spins, and other states of the spins or orbitals, which weren't searched, could shift the barrier.", "On the potential's vacancy and saddle, r²SCAN+U found forces of 1.11 eV/Å (rms). Relaxing them in r²SCAN+U moved atoms by up to 0.12 Å. That took 2 steps for the vacancy and 2 steps for the saddle.", "Of 4 candidate hops, the potential has a finished band for 3. The search dropped 1 of the 4 beforehand, for lying over about 5 eV halfway or for sliding to another resting place. With no correction for the cell's size, it has the limiting hop's top at 3.60 eV. The lowest hop that this calculation left to the potential is one of 5.17 Å along a, with its top at 3.00 eV.", "The easiest path, which crosses the crystal in the ab plane, takes 3.76 eV, by a calculation that rests partly on structures which only the potential relaxed.", "The potential's own barrier is rough, as any over 3 eV is, since a potential learns few cells that are so squeezed. To the potential this lattice is squeezed, with a mean pressure of 4.4 GPa, which can shift its own values. PET-OMat learned the oxides and fluorides of Cr with a Hubbard U. PET-OMat takes no spins as input, and learned mostly from parallel ones.", "In the supercell the potential has 3.00 eV for the saddle that limits its own easiest path, and on the same structures, with no atom moved, a second potential, MACE-MPA-0, has 3.62 eV."]}, "run_times": {"this_property": ["The learned potential PET-OMat, relaxations and nudged elastic bands for a vacancy's hops, then single points of the smaller cell in MACE-MPA-0 (71 atoms, at least 3 paths, minima and saddles relaxed again with 215 atoms): 72 min on 16 vCPUs (AMD EPYC).", "The learned potential PET-OMat, finite-difference Hessian to precondition DFT's steps, 2 runs (71 atoms): 37 to 70 s each on 4 vCPUs.", "Our DFT code, r²SCAN+U single point, 7 runs (71 atoms, 1 k-point, spin-polarised, charged cell): 43 s to 2.2 min each on 4 vCPUs, summing to 8.5 min.", "Together these used 20 vCPU-hours."]}}